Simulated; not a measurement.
{"formula": "Zr3Cu2Al", "space_group": "P4/mmm", "property": "orbital make-up of the electronic states", "method": {"name": "r²SCAN, with Löwdin's projections of the states", "program": "our DFT code", "known_error": "In our tests on 61 crystals, our DFT code and VASP agreed within 0.05 eV on a centre and 1 point on a share nine times in ten, but another choice of orbitals often changes a share by 10 to 60% of itself, and typically moves a centre by 0.1 eV, or by 0.3 for an early metal's d and 0.7 for a metal's p."}, "notes": ["Our DFT code projects the states on free atoms' orbitals, made orthogonal by Löwdin's method, and our own script averages over energy, so counts and shares are approximate.", "A shell's centre is the mean energy of the middle 80% of its filled states, over all its element's atoms, and its marks are the means around their 10% and 90% points. Its count includes its share of the bonds, so a formally empty shell has one too.", "Energies are from the Fermi level, and states are counted down to −12 eV, or −17 for Zr 4d and Al 3p. A shell may have gaps between its marks, so its centre is a mean and needn't be a level. Weight in a distant band can pull a mark far out, and the centre too.", "Densities of states are of both spins, and are converged to about 5%, except beside narrow peaks and in dips. Those at the Fermi level are averaged over about 0.1 eV, so beside a steep edge they take in its tail.", "The rest of the states lies in shells that aren't named, such as most elements' outer s, or in no orbital, as between the atoms. Most metals' empty p shells aren't projected on, so their neighbours' counts and shares take in part of that weight."], "caution": "The crystal's structure or ground state is in some doubt; see the notes after the results.", "values": {"filled_shells": {"Zr 4d": {"electrons_per_atom": 3.2, "centre_eV": -1.91, "lower_mark_eV": -4.5, "upper_mark_eV": -0.3}, "Cu 3d": {"electrons_per_atom": 9.6, "centre_eV": -3.37, "lower_mark_eV": -4.0, "upper_mark_eV": -2.5}, "Al 3p": {"electrons_per_atom": 2.3, "centre_eV": -2.57, "lower_mark_eV": -5.7, "upper_mark_eV": -0.9}}, "states_at_the_fermi_level_per_eV_per_atom": 0.62, "mean_states_per_eV_per_atom_in_ranges_from_the_fermi_level": {"−1.5 to 0 eV": 0.78, "−0.3 to 0 eV": 0.81, "0 to 0.3 eV": 0.63, "0 to 1.5 eV": 0.72}, "shares_at_the_fermi_level_percent": {"Zr 4d": 77, "Cu 3d": 7, "Al 3p": 3, "the rest": 13}, "states_at_the_fermi_level_per_eV_per_atom_of_its_element": {"Zr 4d": 0.96, "Cu 3d": 0.12, "Al 3p": 0.11}}, "structure": {"cell": {"a": 3.158, "c": 10.782}, "sites": [["Zr", "1a", 0, 0, 0], ["Zr", "2g", 0, 0, 0.319], ["Cu", "2h", 0.5, 0.5, 0.1524], ["Al", "1d", 0.5, 0.5, 0.5]], "relaxed_in": "r²SCAN", "starting_structure": "a calculated one from the Alexandria database"}, "ground_state": {"method": "r²SCAN", "program": "our DFT code", "energy_above_hull_meV_per_atom": 69, "magnetic_order": "antiferromagnetic", "kind_of_order_is_decided_in_this_method": false}, "notes_on_the_results": {"notes": ["Within 1.5 eV of the Fermi level the density of states, per eV and atom and averaged over about 0.1 eV, is highest (0.99) at −0.25 eV. Within 1.5 eV of the Fermi level it is lowest (0.54) at −1.35 eV.", "The remaining notes are on the crystal's structure and ground state.", "The magnetic order is undecided, since the lowest states are too close to rank with confidence. DFT often gives a metal weak moments that the real one lacks, so this one's may not be real."]}, "run_times": {"this_property": ["Our DFT code, r²SCAN single point with density of states (12 atoms, 363 k-points, 1,323-point k-mesh for the density of states, spin-polarised): 30 s on 16 vCPUs (AMD EPYC)."]}}